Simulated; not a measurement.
{"formula": "Ta2NbO7F", "space_group": "Cmmm", "property": "spin–orbit splittings at the band edges", "method": {"name": "r²SCAN with spin–orbit coupling", "program": "dft", "known_error": "In our tests on 11 semiconductors with no atom heavier than tellurium, r²SCAN's split-off energies were typically 5% under the measured ones (in Carrier and Wei, arXiv:cond-mat/0403409), while its gaps are usually too narrow, and its spin splittings have had only one test against measurement (Sakano et al., arXiv:1205.3005)."}, "notes": ["The bands, and so the gap, were made self-consistent with spin–orbit coupling, with no atom moved.", "The crystal has an inversion, which with time reversal keeps every level twofold, so no band's spins are split.", "Coordinates of k are in the reciprocal axes of the conventional cell.", "The remaining notes are on the crystal's structure and ground state.", "The gap in r²SCAN is typically 20 to 30% too narrow, by our tests."], "values": {"r²SCAN_gap_without_the_coupling_eV": 2.28, "r²SCAN_gap_with_the_coupling_eV": 2.27, "valence_top_at": "zone-boundary point k = (0, 1, 0.5)", "conduction_bottom_at": "zone-boundary point k = (0, 1, 0)", "valence_spin_splitting_meV": 0, "valence_spin_splitting_coefficient_α_eV_Å": 0, "conduction_spin_splitting_meV": 0, "conduction_spin_splitting_coefficient_α_eV_Å": 0}, "structure": {"cell": {"a": 6.445, "b": 10.713, "c": 3.842}, "sites": [["Ta", "4i", 0, 0.3019, 0], ["Nb", "2a", 0, 0, 0], ["O", "2d", 0, 0, 0.5], ["O", "4j", 0, 0.3147, 0.5], ["O", "8p", 0.1913, 0.1464, 0], ["F", "2b", 0.5, 0, 0]], "relaxed_in": "r²SCAN", "starting_structure": "a calculated one, made by putting other elements into a structure from the Materials Project or the Crystallography Open Database and relaxing it with the learned potential PET-OMat"}, "ground_state": {"method": "r²SCAN", "program": "dft", "energy_above_hull_meV_per_atom": 11, "magnetic_order": "none"}, "notes_on_the_results": {"notes": ["Without the coupling, neither edge is a threefold level that lies clear of the other bands, so no split-off energy is given."]}, "run_times": {"this_property": ["r²SCAN+SOC single point with band energies (11 atoms, 72 k-points, with a search for the band edges over many further k-points): 10 s on 16 vCPUs (AMD EPYC)."]}}